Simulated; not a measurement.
{"formula": "CaSc2Ga6", "space_group": "P6/mmm", "property": "plasma frequency and Fermi velocity", "method": {"name": "r²SCAN", "program": "The DFT code and BoltzTraP2 26.3.1", "known_error": "In our tests on 28 metals, its plasma frequencies missed the measured ones by 13% in the median and were mostly too high, most of all in the magnets Fe and FeSn, at 1.7 and 2.6 times the measured."}, "notes": ["BoltzTraP2 interpolated the bands from 120 irreducible k-points. The sums over the Fermi surface are at 300 K, without spin–orbit coupling. The plasma frequency is Drude's, unscreened. All electrons are taken to have one mean free path λ, which isn't calculated. Correlations that make electrons heavier are left out."], "structure": {"cell": {"a": 7.426, "c": 3.522}, "sites": [["Ca", "1a", 0, 0, 0], ["Sc", "2c", "1/3", "2/3", 0], ["Ga", "6k", 0.3371, 0, 0.5]], "relaxed_in": "r²SCAN", "starting_structure": "a calculated one from the Alexandria database"}, "values": {"plasma_frequency_eV": 4.8, "rms_fermi_velocity_1e5_m_per_s": 6.44, "resistivity_times_mean_free_path_1e-16_ohm_m2": 14.1, "lowest_plasma_frequency_eV": 4.22, "highest_plasma_frequency_eV": 5.78, "resistivity_times_mean_free_path_along_best_axis_1e-16_ohm_m2": 10.1, "resistivity_times_mean_free_path_along_worst_axis_1e-16_ohm_m2": 17.6}, "ground_state": {"method": "r²SCAN", "program": "dft", "energy_above_hull_meV_per_atom": 59, "magnetic_order": "none"}, "notes_on_the_results": {"notes": ["The plasma frequency is 4.22 eV in the ab plane and 5.78 along c, with a root mean square of 4.80. On their own k-mesh, these sums have 0.40 states per eV and atom at the Fermi level.", "The resistivity times λ is 17.6 × 10⁻¹⁶ Ω m² in the ab plane and 10.1 along c, with a harmonic mean of 14.1."]}, "run_times": {"this_property": ["r²SCAN single point with band energies, 2 runs (9 atoms, 297 k-points): 21 s (bands at 56 k-points) and 21 s (bands at 120 k-points) on 4 vCPUs (AMD EPYC).", "r²SCAN single point with band energies (9 atoms, 297 k-points, bands at 320 k-points): 12 s on 16 vCPUs (AMD EPYC).", "BoltzTraP2, band interpolation and Boltzmann transport, 2 runs (9 atoms, 7 bands): 9 s (56 irreducible k-points) and 9 s (120 irreducible k-points) on 4 vCPUs (AMD EPYC).", "Together these used 7.2 vCPU-minutes."]}}